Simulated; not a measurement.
{"formula": "NaAgRhCl6", "space_group": "P-31c", "property": "Bader charges", "method": {"name": "r²SCAN, with Bader's analysis of the density", "program": "our DFT code", "known_error": "In our tests on over 100 crystals, our DFT code's and VASP's mean charges of an element differed by 0.01 e in the median, and by about 0.3 e at most, in perchlorates, where our DFT code's match a calculation with all the electrons."}, "notes": ["A Bader charge is not an oxidation state: in a salt it's usually smaller, and in an alloy it also counts how the atoms share the space.", "Our own script averages the atoms' charges, and gives any maximum of the density on a bond between two like atoms of a non-metal or metalloid to those atoms.", "Electrons between the atoms, as in an electride, count as an atom's unless the density has a maximum there.", "The remaining notes are on the crystal's structure and ground state.", "Without a U, r²SCAN can turn an insulating oxide or halide with moments into a metal.", "r²SCAN can give a metal moments that are too large, or that the real one lacks, and can choose the wrong order."], "caution": "The crystal's structure or ground state is in some doubt; see the notes after the results.", "structure": {"cell": {"a": 6.494, "c": 11.134}, "sites": [["Na", "2c", "1/3", "2/3", 0.25], ["Ag", "2b", 0, 0, 0], ["Rh", "2d", "2/3", "1/3", 0.25], ["Cl", "12i", 0.0419, 0.3731, 0.6268]], "relaxed_in": "r²SCAN", "starting_structure": "a calculated one from the Alexandria database"}, "values": {"mean_charges_e": {"Na": 0.87, "Ag": 0.77, "Rh": 1.12, "Cl": -0.46}, "mean_basin_volumes_Å3": {"Na": 8.6, "Ag": 18.8, "Rh": 13.0, "Cl": 27.2}}, "ground_state": {"method": "r²SCAN", "program": "our DFT code", "energy_above_hull_meV_per_atom": 60, "magnetic_order": "ferromagnetic"}, "notes_on_the_results": {"notes": ["The remaining notes are on the crystal's structure and ground state.", "The Rh ions lie on a symmetry axis and, by a rough count from the net moment, may have their d level partly filled. Uniform strains that split it led to no clearly lower state, but no run started from a Jahn–Teller distortion that alternates from ion to ion. So r²SCAN could have missed a gap that needs such a distortion, or an order of the orbitals or charges.", "The ground state leaves out spin–orbit coupling, which is strong on Rh, and can change or remove the moments, and with them the order and any gap."]}, "run_times": {"this_property": ["Our DFT code, r²SCAN single point with Bader charges (18 atoms, 294 k-points, spin-polarised): 70 s on 16 vCPUs (Intel Xeon)."]}}